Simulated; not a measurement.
{"formula": "NiAl", "space_group": "Pm-3m", "property": "a structure, formation energy and energy above competing phases from up to four learned potentials", "method": {"name": "a look by learned potentials, starting from the crystal as relaxed in r²SCAN", "program": "UPET 0.3.1; MACE 0.3.16; ASE 3.30", "run_in": "the learned potential PET-OMATPES", "as_run": ["Learned potentials relaxed the crystal again, with its symmetry kept, so the structure and all values here come from their relaxations and not from DFT's. They give no moments and no gap. This is PET-OMATPES's structure."], "in_general": "Up to four learned potentials, and not DFT, relax the crystal, its elements and its likeliest competing phases: PET-MAD 1.6 and PET-OMATPES, which learned r²SCAN, and PET-OMat and MACE-MPA-0, which learned PBE. The first that suits it gives the values. None has dispersion or tells magnetic orders apart. For nine in ten dense, nonmagnetic crystals, volume was within 1% of r²SCAN's, and energy above competing phases within 25 meV per atom. ASE relaxes each structure, and our own scripts compare their energies. A gas is taken as a solid, with a fixed correction to r²SCAN's gas in the potentials that learned that functional."}, "notes": ["potential | learned from | space group | volume (Å³ per atom) | formation energy (eV per atom) | height above the lowest mixture (meV per atom) | height above the formula's lowest other listed structure (meV per atom)", "Fixed settings of the potentials' relaxations of a crystal and its competing phases, unless a run says otherwise: BFGS moves the atoms and the cell together, in steps of up to 0.15 Å, until the forces are under 0.003 eV/Å or ten energies in a row lie within 0.04 meV per atom. It stops after 300 steps, or fewer in a cell of over 20 atoms, and has then settled only if its energy moved by under 2 meV per atom in the last fifth of those steps."], "values": {"volume_in_a_learned_potential_at_its_own_relaxed_structure_in_Å³_per_atom": 11.7, "formation_energy_in_a_learned_potential_at_its_own_relaxed_structures_in_eV_per_atom": -0.678, "energy_above_competing_phases_in_a_learned_potential_at_its_own_relaxed_structures_in_meV_per_atom": -59}, "structure": {"cell": {"a": 2.863}, "sites": [["Ni", "1a", 0, 0, 0], ["Al", "1b", 0.5, 0.5, 0.5]], "relaxed_in": "r²SCAN", "starting_structure": "a measured one from the Crystallography Open Database"}, "notes_on_the_results": {"notes": ["Learned potentials relaxed the crystal again, with its symmetry kept, so the structure and all values here come from their relaxations and not from DFT's. They give no moments and no gap. This is PET-OMATPES's structure.", "Relaxed NiAl: space group Pm-3m, 2 atoms in the primitive cell, 11.70 Å³ per atom, 6.08 g/cm³", "{\"group\": \"Pm-3m\", \"cell\": {\"a\": 2.86}, \"sites\": [[\"Ni\", \"1a\", 0, 0, 0], [\"Al\", \"1b\", 0.5, 0.5, 0.5]]}", "Neighbours: Ni has 8 Al at 2.48 Å and 6 Ni at 2.86 Å. Al has 8 Ni at 2.48 Å and 6 Al at 2.86 Å.", "PET-OMATPES | r²SCAN | Pm-3m | 11.70 | −0.678 | −59 | −44", "PET-OMat | PBE | Pm-3m | 12.01 | −0.655 | −47 | −17", "MACE-MPA-0 | PBE | Pm-3m | 11.99 | −0.659 | −54 | −26", "Each potential's energies are on its own scale. It relaxed the elements too, and the listed phases that were likeliest to compete: 8 compounds of other formulas and 2 other structures of this formula. In PET-OMATPES the energy above these competing phases is −59 meV per atom, which is the height above the mixture.", "PET-MAD is left out, since it learned from calculations without spin. Given the above, the following numbers count as no result, and can be far off. PET-MAD, which took no step, gave a volume of 11.74 Å³ per atom, a formation energy of −0.731 eV per atom, a height of −47 meV per atom above the lowest mixture and a height of −40 meV per atom above the formula's lowest other listed structure.", "In PET-OMATPES, PET-OMat and PET-MAD, the lowest mixture is 64% Ni₃Al₄ (from the Materials Project, space group Ia-3d) and 36% Ni₅Al₃ (from the Materials Project, space group Cmmm), by atoms. In MACE-MPA-0, it is 73% Ni₅Al₆ (from Alexandria, space group Immm) and 27% Ni₅Al₃ (structure by analogy, space group Pbam), by atoms. In each potential, the formula's lowest other listed structure is NiAl (structure by analogy, space group P2_13).", "Relaxing the crystal took 3 steps in PET-OMATPES (from PET-OMat's result), 2 steps in PET-OMat and 2 steps in MACE-MPA-0."]}, "run_times": {"this_calculation": ["The learned potentials MACE-MPA-0, PET-MAD, PET-OMat and PET-OMATPES, relaxation in each, 15 runs: from 16 s (1 atom) to 38 s (24 atoms) on 4 vCPUs, summing to 6.7 min."]}}